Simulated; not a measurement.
{"formula": "SrIn2As2", "space_group": "P6_3/mmc", "property": "relaxed structure and ground state", "method": {"name": "revPBE", "program": "dft", "in_general": "The crystal is relaxed with density functional theory in a plane-wave PAW code, using revPBE, a GGA functional, with spin. DFT starts from a learned potential's guess (PET-MAD or PET-OMat) where that lies near the starting structure, and from the starting structure too where the guess goes far. A few collinear magnetic orders are tried wherever a moment survives, and the relaxation keeps the starting symmetry unless such an order lowers it. All this is at 0 K, for perfectly ordered crystals, without zero-point energy, spin–orbit coupling, a Hubbard U or long-range dispersion forces."}, "structure": {"cell": {"a": 4.339, "c": 18.504}, "sites": [["Sr", "2a", 0, 0, 0], ["In", "4f", "1/3", "2/3", 0.1727], ["As", "4f", "1/3", "2/3", 0.6085]], "relaxed_in": "revPBE", "starting_structure": "a calculated one from the Materials Project", "before_relaxation": {"space_group": "P6_3/mmc", "cell": {"a": 4.259, "c": 18.205}, "sites": [["Sr", "2a", 0, 0, 0], ["In", "4f", "1/3", "2/3", 0.1731], ["As", "4f", "1/3", "2/3", 0.6088]]}}, "values": {"volume_Å3_per_atom": 30.17, "density_g_per_cm3": 5.14, "formation_energy_eV_per_atom": -0.595, "band_gap_eV": 0.0, "magnetic_order": "none"}, "notes_on_the_results": {"notes": ["Relaxed SrIn₂As₂: space group P6_3/mmc, 10 atoms in the primitive cell, 30.17 Å³ per atom, 5.14 g/cm³", "Neighbours: Sr has 6 As at 3.21 Å [SrAs₆ octahedron, angles 85 to 95°]. In has 3 As at 2.77 Å and 1 In at 2.86 Å [InAs₃, with angles of 103°]. As has 3 In at 2.77 Å and 3 Sr at 3.21 Å.", "Formation energy: −0.595 eV per atom, from fcc Sr (space group Fm-3m, ferromagnetic in revPBE, unlike the real metal), tetragonal In (space group I4/mmm) and grey As (space group R-3m).", "Magnetism: no moments survive from a start with parallel spins.", "Band gap (revPBE): none, or under 0.05 eV, as the valence and conduction bands touch or nearly do. They are at most 0.01 eV apart, and the search goes no further. The density of states at the Fermi level, averaged over about 0.1 eV, is under 0.02 per eV per atom."]}, "run_times": {"this_calculation": ["revPBE single point, 2 runs (10 atoms): 6 s (162 k-points) and 7 s (54 k-points, spin-polarised) on 4 vCPUs (AMD EPYC).", "revPBE relaxation (10 atoms, 98 k-points, 6 steps): 13 s on 4 vCPUs (AMD EPYC).", "revPBE single point with band energies, 4 runs (10 atoms, 98 k-points): from 7 s (bands at 14 k-points) to 11 s (bands at 34 k-points) on 4 vCPUs (AMD EPYC), summing to 39 s.", "revPBE single point with band energies (10 atoms, 98 k-points, bands at 247 k-points): 11 s on 16 vCPUs (AMD EPYC).", "Together these used 7.3 vCPU-minutes."]}}